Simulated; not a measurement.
{"film": "amorphous Ga–Zn oxide (Ga:Zn = 1:1)", "defect": "one added O", "series": "Added O atoms in amorphous Ga–Zn oxide (Ga:Zn = 1:1), from site to site", "method": "Plane-wave PAW DFT in our DFT code, at the one k-point (¼, ¼, ¼) and at the film's own fixed lattice. r²SCAN found the structures, with the middle of a smooth cutoff at 330 eV in the searches and then at 540 eV. HSE06, DD-PBE0 and HISS are single points at those structures, at 510 eV. DD-PBE0 has 1/ε∞ = 0.306 of exact exchange, by the film's calculated ε∞, and HISS is a double range-separated hybrid. An even number of electrons was relaxed without spin, and then tested for a lower magnetic state in r²SCAN, but in the hybrids only at a peroxide's saddles with a narrow gap. \"HSE06, relaxed\" is no single point, but has each structure converged again in HSE06. At each charge DFT relaxed starting structures about the site. Where a first round of those gave a form of the wanted sort, with an even number of electrons, a learned potential proposed more. The lowest form of that sort was taken, which needn't be the lowest in the cell. Where hops were searched, it then settled, step by step, into any lower minimum that it reaches with its charge kept, either over less than 0.2 eV or, if that minimum is no hop away, by a way no higher than its lowest hop. The film wasn't annealed about it. At −2 the added O is an oxide ion like the rest, and is taken to be the one that is left over when all O are matched to the perfect film's sites by the least movement. At 0 two O are bonded, as a peroxide. The first starts lay within about 3.5 Å of the chosen O, and were followed wherever they relaxed to. The charge −1, which has one hole within 4.2 Å of the added O, was searched from their forms. A single hole counts as trapped if two atoms have at least 0.45 of its spin in r²SCAN, by Hirshfeld's moments. r²SCAN tends to spread a hole, and to distort the film too little about it. It may find none where a hybrid would, and the hybrids' single points may bind one too weakly. That, or a missed form, would make the correlation energy U too low. So a hole was also relaxed in HSE06 directly, with the metals pushed back from one O near the defect, and the spin set there. It began from r²SCAN's lowest minimum, or from the form with no hole, and r²SCAN's starts may include its result. In \"HSE06, relaxed\", levels and comparisons between sites take the lower of the two forms, unless that hole went over 4.2 Å away. Where it's over 0.1 eV the lower, those comparisons leave out the other methods' values that involve this charge, as a film's means always do. They leave out those values in every method where HSE06's hole didn't stay at the defect, and r²SCAN's lies over 0.2 eV above one that spread or went elsewhere. A formation energy has the Fermi level at the same method's conduction edge, counts O from ½O₂ at rest, and has Kumagai and Oba's correction for a charge's images. A level (q/q′) is the Fermi level at which those charges' lowest forms tie. Unless they say otherwise, levels are counted from the same method's conduction edge in the perfect cell, with its atoms at rest, so a positive one is in the band. The valence edge is that cell's highest filled level, and a level under it means that the holes would rather be in the band. Two charges' forms may lie at different places, and what is calculated from both then includes the energy of that move. The edges are from a 2×2×2 mesh through Γ. Electrons that spread over more than a quarter of the atoms are the band's, and give no value. Atoms' charges and spins, lengths and harmonic wavenumbers are r²SCAN's, the last with all but the defect's own atoms held. A free energy adds the ideal gases, those atoms' modes and an O₂'s spin states, less the chosen O's three modes for each O of the film that those atoms include or replace, and no other change in the film's vibrations or edges. To see whether the glass itself had relaxed, each of r²SCAN's forms was undone and relaxed, which can miss a gain. A form one hop away wasn't, and may include one. It's the end of a hop that was recorded, and others may end lower. In, Ga and Zn count as bonded to O, F or N within 2.65, 2.35 and 2.5 Å, and to Cl within 0.35 more. Two anions are bonded within 2.1 Å, or 2.3 with Cl. A metal's count of O leaves out an added O₂. Its bond to O is broken or made if it passes that length by 0.15 Å on both sides. Coordinates are in Å from the middle of the defect's anions, or from the O that has most of a lone hole, as are a form's distances to the chosen site and to other forms. The film's change leaves out any atom that is added or taken out, with its bonds.", "film's_making": "The film is modelled by 8 cubic, periodic and stoichiometric cells of 162 atoms, with no surface and no hydrogen of their own. A learned potential cooled each from a melt, at 10 K/ps from 1,900 to 700 K, at no pressure. r²SCAN relaxed the cells to zero pressure, though a cube keeps a shear stress of about 1 GPa, and aged them: it put a vacancy (neutral, and +2) or a proton at each O, or a hydride beside each metal atom, relaxed, undid that and relaxed again, and kept any form that was over 0.04 eV lower with no O–O or metal–metal bond. A wider search can still find lower ones. A sputtered or ALD film isn't made so, and its structure may differ.", "known_errors": "At 30 sites of ten such defects in three compositions, r²SCAN's search was repeated with up to twice the starts and other random shakes. Of their 55 forms, 51 kept their energy within 0.05 eV. The other four differed by 0.3 to 0.5 eV (20 to 35% of r²SCAN's mean gap), two each way, so a search can miss a lower form. In cells four times as large, relaxed again in r²SCAN at the lower cutoff and with no new search, 55 formation energies moved by 0.13 eV, and 39 levels by 0.12 (root mean squares; both about 9% of that gap). Those of charged added O, of two holes and of two trapped electrons moved by up to 0.5. At the same structures, 16 r²SCAN levels differed in VASP by 0.04 eV, and 47 formation energies by 0.08 (root mean squares; 3 and 6% of that gap). From each method's conduction edge, 27 two-electron levels of added O, and of N, F or Cl in an O's place, lay on average 0.60 eV higher in r²SCAN than in the RPA with G₀W₀'s edge, and 0.42 higher in HSE06 (20 and 14% of G₀W₀'s gap). DD-PBE0's and HISS's differed from the RPA's by 2 and 4% of it (root mean squares).", "lab_check": "No energy or level of this defect in an amorphous film was compared with a measurement, so those and their trends with composition are unchecked. We found no sound measured energy of a peroxide of In, Ga or Zn. In crystals, the enthalpies of making Li₂O₂, SrO₂ and BaO₂ from their metals' oxides and O₂ were compared with measured ones, at 298 K and with r²SCAN's harmonic modes. HSE06's were too high by 0.29 eV for each added O (a root mean square; 49% of their size), which misses our bar of 0.2 eV, DD-PBE0's by 49%, HISS's by 41% and r²SCAN's by 27%. HSE06's changes between metals were off by 17% of the measured changes, within our bar of 50%. HSE06's gap of amorphous InGaZnO₄ is 21% under measured ones, and DD-PBE0's and HISS's are 8 to 9% over.", "cell": {"atoms": "Ga36 Zn36 O90", "side_Å": 12.53, "film's_density_g/cm³": 5.17}, "site": "cell 2, site 115, an O that was chosen at random, apart from its cell's others", "cell's_gap_eV": {"HSE06": 3.14, "DD-PBE0": 4.41, "HISS": 4.07, "HSE06, relaxed": 3.17}, "calculated_static_permittivity_in_the_correction": 10.8, "charges": [{"charge": "0", "starting_structures": "45", "it_is": "a peroxide ion", "bonds": ["O–O at 1.491 Å"], "its_anions": [{"atom": "O", "its_metals_(and_how_many_O_each_has)": "Zn at 1.97 Å (4 O), Ga at 2.00 Å (5 O)", "Bader_charge_e": -0.73}, {"atom": "O", "its_metals_(and_how_many_O_each_has)": "Zn at 1.97 Å (4 O), Zn at 2.05 Å (4 O)", "Bader_charge_e": -0.7}], "from_the_chosen_site_Å": 3.4, "film's_change": {"furthest_move": "O by 0.63 Å", "move_over_0.5_Å": "1 O, 1 Ga and 1 Zn", "bonds_broken": "3 Zn–O"}, "its_own_atoms'_wavenumbers_cm⁻¹": [873, 525, 425, 353, 284, 195], "highest_filled_Kohn–Sham_level,_where_it's_over_the_valence_edge_and_lies_at_the_defect,_from_the_conduction_edge_eV": {"r²SCAN": -1.6, "HSE06": -2.86, "DD-PBE0": -4.15, "HISS": -3.87, "HSE06, relaxed": -2.83}, "to_add_for_a_free_energy_eV": {"against": "0.2 bar of O₂"}}, {"charge": "−1", "starting_structures": "17, of which 15 spread the hole over many atoms and 1 shared their charge with a band, or had no bond to hold it", "its_anions": [{"atom": "O", "its_metals_(and_how_many_O_each_has)": "Zn at 2.01 Å (4 O), Zn at 2.12 Å (4 O), Zn at 2.20 Å (5 O)", "Bader_charge_e": -0.83, "spin": 0.78}], "atoms_with_at_least_0.1_of_the_hole's_spin": [{"atom": "O", "its_metals_(and_how_many_O_each_has)": "Zn at 2.01 Å (4 O), Zn at 2.12 Å (4 O), Zn at 2.20 Å (5 O)", "Bader_charge_e": -0.83, "spin": 0.78, "is_the_defect's_own_atom": true}, {"atom": "O", "Bader_charge_e": -1.25, "spin": 0.13, "from_the_first_Å": 2.58, "is_the_defect's_own_atom": false}], "from_the_chosen_site_Å": 4.96, "film's_change": {"furthest_move": "Zn by 0.72 Å", "move_over_0.5_Å": "1 Zn", "bonds_broken": "2 Zn–O"}, "of_which_the_images'_correction_in_r²SCAN_eV": 0.13, "the_hole_as_it_relaxed_in_HSE06_directly,_with_that_method's_lengths_and_spins": {"its_anions": [{"atom": "O", "its_metals_(and_how_many_O_each_has)": "Zn at 1.94 Å (4 O), Zn at 1.94 Å (4 O), Zn at 1.99 Å (4 O), Zn at 2.34 Å (5 O)"}], "atoms_with_at_least_0.1_of_the_hole's_spin": [{"atom": "O", "its_metals_(and_how_many_O_each_has)": "Ga at 1.91 Å (5 O), Zn at 1.97 Å (4 O), Zn at 2.27 Å (5 O)", "spin": 0.78, "is_the_defect's_own_atom": false}], "from_the_chosen_site_Å": 5.65, "from_the_other_charges'_forms_Å": {"0": 2.8, "−2": 0.1}, "film's_change": {"furthest_move": "Zn by 1.96 Å", "move_over_0.5_Å": "4 Zn", "bonds_broken": "4 Zn–O", "bonds_made": "2 Zn–O"}}}, {"charge": "−2", "starting_structures": "48", "it_is": "an oxide ion", "its_anions": [{"atom": "O", "its_metals_(and_how_many_O_each_has)": "Zn at 1.96 Å (4 O), Zn at 1.99 Å (4 O), Zn at 1.99 Å (4 O), Zn at 2.21 Å (5 O)", "Bader_charge_e": -1.31}], "from_the_chosen_site_Å": 5.64, "film's_change": {"furthest_move": "Zn by 1.94 Å", "move_over_0.5_Å": "4 Zn", "bonds_broken": "4 Zn–O", "bonds_made": "1 Zn–O"}, "its_own_atoms'_wavenumbers_cm⁻¹": [556, 406, 235], "highest_filled_Kohn–Sham_level,_where_it's_over_the_valence_edge_and_lies_at_the_defect,_from_the_conduction_edge_eV": {"r²SCAN": -1.15, "HSE06": -2.37, "DD-PBE0": -3.64, "HISS": -3.33, "HSE06, relaxed": -2.4}, "of_which_the_images'_correction_in_r²SCAN_eV": 0.5, "to_add_for_a_free_energy_eV": {"against": "0.2 bar of O₂"}}], "between_the_charges'_forms_in_r²SCAN_Å": {"0 and −1": 2.1, "0 and −2": 2.8, "−1 and −2": 0.7}, "levels_from_the_conduction_edge_eV": {"(0/−2)": {"HSE06, relaxed": -1.93}, "(0/−1)": {"HSE06, relaxed": -1.78}, "(−1/−2)": {"HSE06, relaxed": -2.08}}, "those_levels_over_the_valence_edge_eV": {"(0/−2)": {"HSE06, relaxed": 1.25}, "(0/−1)": {"HSE06, relaxed": 1.4}, "(−1/−2)": {"HSE06, relaxed": 1.1}}, "correlation_energy_U,_the_second_electron's_level_less_the_first's_eV": {"HSE06, relaxed": -0.3}, "stablest_of_these_charges_at_the_conduction_edge,_before_any_hop": {"r²SCAN": "−2", "HSE06": "−2", "DD-PBE0": "−2", "HISS": "−2", "HSE06, relaxed": "−2"}, "those_methods_agree_on_it": true, "notes": ["At charge −2, this is the form into which it settled while its hops were searched, 0.17 eV under the first search's lowest in r²SCAN.", "At charge −1, relaxing in HSE06 led to another structure, with a move of 0.7 Å, so that has no value.", "At charge −2, the film doesn't go back once the defect is undone, but in r²SCAN stays 0.62 eV over where it began.", "At charge −1, r²SCAN's search also reached a form that is 0.68 eV lower, but isn't counted, as it spreads its hole over many atoms."], "note_on_the_runs": "A run of rough relaxations has up to four, with the time of all and the steps of the longest.", "run_times": ["rough r²SCAN relaxations of a search, in our DFT code, 48 runs (162 to 163 atoms): 79 to 3,145 s each on 4 vCPUs (AMD EPYC, AMD EPYC 9755, Intel Xeon).", "relaxations with a learned potential, and not DFT, 2 runs (163 atoms): 5 to 6 s each on one shared H100.", "r²SCAN relaxation and single point, in our DFT code, 7 runs (162 to 163 atoms): 160 to 1,285 s each on 8 vCPUs (AMD EPYC, AMD EPYC 9755, Intel Xeon).", "single points in HSE06, DD-PBE0, HISS, with the search for lower states, in our DFT code, 5 runs (162 to 163 atoms): 39 to 125 s each on one H100.", "HSE06 relaxation and single point, in our DFT code, 7 runs (162 to 163 atoms): 21 to 61 s each on one H100.", "r²SCAN force constants by finite differences, in our DFT code, 4 runs (162 to 163 atoms): 255 to 790 s each on 8 vCPUs (AMD EPYC 9755, Intel Xeon).", "the molecule O₂ in each method, in our DFT code (2 atoms): 79 s on one H200.", "single points in r²SCAN, HSE06, DD-PBE0, HISS, with the search for lower states, in our DFT code (162 atoms): 104 s on one H100.", "single points in HSE06, with the search for lower states, in our DFT code (162 atoms): 36 s on one H100."]}